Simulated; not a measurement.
{"formula": "Tl2SrCl4", "space_group": "P4_122", "property": "electric field gradients and quadrupole couplings", "method": {"name": "r²SCAN+rVV10", "program": "dft", "known_error": "In our tests on 74 crystals, 83 quadrupole couplings of various elements lay typically 10% from the measured ones, and within 25% four times in five, though small ones can be far off."}, "notes": ["The gradients are for atoms at rest. Vzz is the tensor's principal value of largest size. A coupling is the size of eQVzz/h, for the isotope's tabulated quadrupole moment Q (Stone, IAEA, INDC(NDS)-0833, 2021). A site's number counts its element's sites in the structure's order.", "Spin–orbit coupling is left out, which can move the gradients at and beside Tl. In our tests it moved some heavy elements' by next to nothing, and Bi's in Bi₂Se₃ by over half.", "We haven't compared a gradient at Tl1 and Tl2 with measurement, so the known error doesn't cover it.", "The remaining notes are on the crystal's structure and ground state.", "Without spin–orbit coupling, the gap in r²SCAN+rVV10 of a halide of Tl or Pb is typically about 10% too narrow.", "With spin–orbit coupling a gap in r²SCAN+rVV10 is usually too narrow, so it needn't be nearer the real one than the gap without."], "caution": "Some of these results are doubtful; see the notes after them.", "structure": {"cell": {"a": 9.724, "c": 9.539}, "sites": [["Tl", "4a", 0, 0.2256, 0], ["Tl", "4c", 0.2533, 0.2533, 0.375], ["Sr", "4b", 0.5, 0.2417, 0], ["Cl", "8d", 0.0593, 0.279, 0.6849], ["Cl", "8d", 0.2682, 0.4291, 1.0414]], "relaxed_in": "r²SCAN+rVV10", "starting_structure": "a calculated one from the Alexandria database"}, "values": {"sites": {"Tl1": {"Vzz_1e21_V_per_m2": 10.1, "asymmetry": 0.48}, "Tl2": {"Vzz_1e21_V_per_m2": 8.86, "asymmetry": 0.34}, "Sr": {"Vzz_1e21_V_per_m2": 3.6, "asymmetry": 0.85, "isotope": "87Sr", "quadrupole_coupling_size_MHz": 26.5, "highest_NQR_line_MHz": 4.15}, "Cl1": {"Vzz_1e21_V_per_m2": -0.92, "asymmetry": 0.74, "Vzz_axis": "at 68° to its shortest bond (to Sr)", "isotope": "35Cl", "quadrupole_coupling_size_MHz": 1.81, "highest_NQR_line_MHz": 0.986}, "Cl2": {"Vzz_1e21_V_per_m2": -0.63, "asymmetry": 0.83, "Vzz_axis": "towards a neighbouring Tl", "isotope": "35Cl", "quadrupole_coupling_size_MHz": 1.25, "highest_NQR_line_MHz": 0.69}}}, "ground_state": {"method": "r²SCAN+rVV10", "program": "dft", "energy_above_hull_meV_per_atom": 80, "magnetic_order": "none"}, "notes_on_the_results": {"notes": ["By Löwdin's projections, Cl1's p orbital along the axis of Vzz holds 1.82 electrons, and the two across it 1.82 each on average; Cl2's p orbital along the axis of Vzz holds 1.82 electrons, and the two across it 1.83 each on average. These counts move charge from anions to cations, so they compare only between sites with like neighbours, and to about 0.03 electron. In our tests an imbalance of under 0.2 electron followed the gradient poorly.", "Where the asymmetry is near 1, Vzz's sign and axis say little.", "The remaining notes are on the crystal's structure and ground state.", "The crystal's relaxation moved far from the starting structure."]}, "run_times": {"this_property": ["r²SCAN+rVV10 single point with electric field gradients (28 atoms, 54 k-points): 22 s on 16 vCPUs (Intel Xeon).", "r²SCAN+rVV10 single point (28 atoms, 54 k-points): 35 s on 16 vCPUs (Intel Xeon).", "Together these used 15 vCPU-minutes."]}}